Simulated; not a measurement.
{"reaction": "Ti(NHtBu)4 → Ti(NHtBu)3 + NHtBu", "what": "Loss of NHtBu from tetrakis(tert-butylamido)titanium as a radical, in the gas", "ligands": {"NHtBu": "tert-butylamido"}, "about": "Each species is calculated as one uncharged molecule in vacuum, in its lowest form found, whatever its form in a real solid, liquid or vapour. Molecules are chosen to fill series, and some have never been made.", "series": ["Loss of NHtBu from M(NHtBu)4 as a radical, in the gas", "Loss of X from TiX4 as a radical, in the gas", "Loss of NHtBu from Ti(NHtBu)Z3 as a radical, in the gas"], "method": {"program": "The DFT code, in Gaussian basis sets, with all electrons and scalar relativity (X2C).", "structures": "Shapes, conformers and spins were searched with the learned potential OrbMol-v2. The lowest few of each spin were then relaxed in PBE0-D3(BJ), which also gave the harmonic vibrations. That used x2c-TZVPPall on C and H, and the energies' basis on other atoms.", "energies": "Single points on those structures, each with a search for lower electronic states, in x2c-TZVPPall (quadruple zeta from K on) with added diffuse functions, and with no counterpoise correction. Open shells are unrestricted, and so is a singlet where that lowers it. Each species has the spin that is lowest in ωB97M-V, which is the main method. ωB97M(2) is a double hybrid. Its second-order term can fail badly for a partly filled d shell, above all in the first row.", "thermal_terms": "An ideal gas at 1 bar, of rigid rotors with PBE0-D3(BJ)'s unscaled harmonic vibrations. The entropy of modes under about 100 cm⁻¹ is damped by Grimme's formula. Only one conformer counts, so entropies and free energies of floppy molecules are rough. All the methods share these terms, and the spin–orbit shift.", "charges_and_bond_orders": "Intrinsic charges and spin populations come from the DFT code's own form of intrinsic atomic orbitals, and bond orders are Wiberg–Mayer indices in similar orbitals.", "spin_orbit_coupling": "Only degenerate radicals' first-order lowering is counted, from their PBE0 orbitals, or for a free atom from the DFT code's built-in PBE atom."}, "check_against_measurements": "This reaction counts as unchecked, as the check had too few cases like it. On 30 measured transition metals' bond enthalpies (nearly all to F, Cl or methyl, and none of them to Zr or Hf), ωB97M-V is off by a mean of 18 kJ/mol (4.8%), and passes the marks that were set beforehand.", "check_of_the_search": "Of 139 random reactions that were searched again, with 2.5 times the effort and other random starts, 0 of 263 species and 2 of 32 saddles came out over 4 kJ/mol lower. The largest fall in a barrier was 41 kJ/mol (13%). The reaction enthalpies moved by a mean of 0.1 kJ/mol (0.04%). That leaves out 1 whose repeat hadn't ended.", "products_less_reactants": {"enthalpy_at_298_K_kJ_per_mol": {"ωB97M-V": 330.3, "PBE0-D3(BJ)": 326.7, "r²SCAN-D4": 331.4, "ωB97M(2)": 347.7}, "agreement": "The 4 values agree on its sign. They span 21 kJ/mol, or 6% of ωB97M-V's.", "its_parts_kJ_per_mol": {"ωB97M-V electronic energy": 340.0, "spin–orbit shift": 0.0, "PBE0-D3(BJ) zero-point energy": -10.0, "heating to 298 K": 0.3}, "PBE0-D3(BJ)_entropy_at_298_K_J_per_mol_K": 207, "ωB97M-V_Gibbs_energy_at_1_bar_kJ_per_mol": {"298 K": 269, "500 K": 224, "700 K": 180}, "D3(BJ)_dispersion's_part_of_PBE0's_value_kJ_per_mol": 37.2}, "the_broken_bond_in_PBE0-D3(BJ)": {"ligand": "NHtBu", "distances_Å": {"Ti–N": 1.904}, "bond_order": 0.99, "relaxed_force_constant_N_per_m": 295, "ligand's_intrinsic_charge_e": -0.34, "ligand's_Bader_charge_e": -0.54, "electronic_energy_to_part_the_unrelaxed_fragments_kJ_per_mol": 376, "their_relaxation_afterwards_kJ_per_mol": {"the rest": -38, "the ligand": -3}}, "ceilings_on_the_rate": {"method": "A rough ceiling, as no path was searched: the equilibrium constant, times the rate at which the two products would rejoin if every collision of hard spheres 5 Å across did so, and at most kT/h. A barrier to rejoining, a change of spin or the need to line up makes the real rate lower, perhaps by powers of ten. It's the forward rate alone, in the high-pressure limit, so a small molecule at a reactor's pressure can be far slower, and a surface far faster. The rates aren't checked against measurements, and an error of 10 kJ/mol changes one 8-fold at 300 °C. The methods share their entropies, whose error can be tenfold too, and isn't in the spread.", "200 °C": {"log10_of_the_rate_per_s": {"ωB97M-V": -15.7, "PBE0-D3(BJ)": -15.3, "r²SCAN-D4": -15.8, "ωB97M(2)": -17.6}, "spread_across_methods_in_powers_of_ten": 2.3, "in_ωB97M-V": {"set_by": "the products' parting", "ΔH_kJ_per_mol": 328, "log10_of_the_prefactor_of_exp(−ΔH/RT)_per_s": 20.5}}, "300 °C": {"log10_of_the_rate_per_s": {"ωB97M-V": -9.3, "PBE0-D3(BJ)": -9.0, "r²SCAN-D4": -9.4, "ωB97M(2)": -10.9}, "spread_across_methods_in_powers_of_ten": 1.9, "in_ωB97M-V": {"set_by": "the products' parting", "ΔH_kJ_per_mol": 327, "log10_of_the_prefactor_of_exp(−ΔH/RT)_per_s": 20.5}}, "400 °C": {"log10_of_the_rate_per_s": {"ωB97M-V": -4.8, "PBE0-D3(BJ)": -4.6, "r²SCAN-D4": -4.9, "ωB97M(2)": -6.2}, "spread_across_methods_in_powers_of_ten": 1.6, "in_ωB97M-V": {"set_by": "the products' parting", "ΔH_kJ_per_mol": 326, "log10_of_the_prefactor_of_exp(−ΔH/RT)_per_s": 20.4}}}, "species": [{"species": "Ti(NHtBu)4", "name": "tetrakis(tert-butylamido)titanium", "formula": "C16H40N4Ti", "spin": "singlet", "starts_relaxed": {"by the learned potential": 48, "by DFT, until clearly higher": 1}, "in_PBE0-D3(BJ)": {"bonds_to_the_centre": [{"ligand": "NHtBu", "count": 4, "distances_Å": {"Ti–N": 1.904}, "bond_order": 0.99, "relaxed_force_constant_N_per_m": 295, "ligand's_intrinsic_charge_e": -0.34}], "angles_degrees": {"N–Ti–N": [107, 114]}, "centre's_charge_e": {"intrinsic": 1.36, "Bader": 2.17}, "dipole_moment_D": 0.01, "highest_filled_level_eV": -6.06, "orbital_gap_eV": 5.2, "zero_point_energy_kJ_per_mol": 1445.2, "entropy_at_298_K_J_per_mol_K": 767, "strongest_harmonic_infrared_bands_[cm⁻¹,km/mol]": [[1008, 200], [1250, 726], [3037, 233], [3113, 194], [3127, 304]], "atoms_Å": "Ti 0.000 0.000 0.000; C -1.060 -0.401 3.137; C -0.440 0.975 2.930; C 0.706 1.170 3.922; C -1.501 2.050 3.164; N 0.080 1.070 1.573; H -1.842 -0.588 2.399; H -0.309 -1.188 3.037; H -1.498 -0.477 4.133; H 0.354 1.095 4.954; H 1.478 0.416 3.762; H 1.162 2.155 3.793; H -2.343 1.909 2.484; H -1.878 2.020 4.189; H -1.085 3.045 2.985; H 0.543 1.962 1.439; C 0.762 -2.701 -1.796; C 1.353 -2.781 -0.394; C 0.854 -4.050 0.296; C 2.878 -2.823 -0.489; N 0.928 -1.620 0.374; H 1.107 -3.539 -2.405; H 1.056 -1.773 -2.288; H -0.329 -2.733 -1.764; H 1.271 -4.129 1.303; H 1.144 -4.945 -0.260; H -0.234 -4.031 0.382; H 3.252 -1.939 -1.008; H 3.324 -2.844 0.508; H 3.218 -3.709 -1.030; H 1.278 -1.683 1.323; C 3.008 1.343 -0.530; C 2.088 1.543 -1.729; C 2.672 0.819 -2.942; C 1.972 3.035 -2.036; N 0.768 1.014 -1.416; H 2.649 1.901 0.336; H 4.017 1.689 -0.761; H 3.059 0.289 -0.254; H 3.647 1.229 -3.217; H 2.008 0.920 -3.805; H 2.793 -0.244 -2.731; H 1.319 3.200 -2.898; H 2.948 3.470 -2.265; H 1.545 3.565 -1.183; H 0.132 1.187 -2.187; C -3.533 -0.161 -2.176; C -3.001 0.263 -0.807; C -4.051 -0.044 0.261; C -2.713 1.759 -0.818; N -1.770 -0.463 -0.526; H -2.791 0.041 -2.950; H -4.453 0.373 -2.427; H -3.752 -1.232 -2.189; H -4.246 -1.119 0.309; H -3.703 0.281 1.242; H -4.996 0.461 0.045; H -2.275 2.075 0.130; H -3.633 2.324 -0.978; H -2.014 2.018 -1.615; H -1.939 -1.462 -0.565"}}, {"species": "Ti(NHtBu)3", "name": "tris(tert-butylamido)titanium", "formula": "C12H30N3Ti", "spin": "doublet", "⟨S²⟩_in_ωB97M-V": 0.754, "starts_relaxed": {"by the learned potential": 48, "by DFT, until clearly higher": 2}, "in_PBE0-D3(BJ)": {"bonds_to_the_centre": [{"ligand": "NHtBu", "count": 3, "distances_Å": {"Ti–N": 1.906}, "bond_order": 1.01, "relaxed_force_constant_N_per_m": 287, "ligand's_intrinsic_charge_e": -0.37}], "angles_degrees": {"N–Ti–N": [120]}, "centre's_charge_e": {"intrinsic": 1.11, "Bader": 1.75}, "centre's_intrinsic_spin_population": 1.1, "dipole_moment_D": 0.0, "highest_filled_level_eV": -4.58, "orbital_gap_eV": 3.96, "zero_point_energy_kJ_per_mol": 1083.2, "entropy_at_298_K_J_per_mol_K": 642, "strongest_harmonic_infrared_bands_[cm⁻¹,km/mol]": [[617, 162], [1255, 566], [3034, 168], [3113, 183], [3128, 307]], "atoms_Å": "Ti 0.000 0.000 0.000; C 3.182 2.394 1.110; C 2.088 2.371 0.042; C 0.926 3.246 0.491; C 2.647 2.907 -1.276; N 1.609 1.011 -0.143; H 3.560 3.407 1.269; H 4.022 1.763 0.810; H 2.793 2.013 2.056; H 0.515 2.883 1.437; H 1.252 4.276 0.640; H 0.135 3.250 -0.264; H 3.015 3.930 -1.164; H 3.477 2.286 -1.620; H 1.874 2.895 -2.046; H 2.380 0.418 -0.442; C 2.311 -2.299 -1.004; C 0.926 -2.906 -0.823; C 0.456 -3.500 -2.151; C 0.990 -4.006 0.236; N 0.007 -1.864 -0.396; H 2.670 -1.874 -0.062; H 2.289 -1.514 -1.764; H 3.027 -3.057 -1.324; H 1.130 -4.288 -2.494; H 0.406 -2.723 -2.915; H -0.542 -3.933 -2.043; H 0.002 -4.449 0.388; H 1.325 -3.593 1.189; H 1.675 -4.804 -0.060; H -0.922 -2.261 -0.272; C -3.235 -0.948 0.520; C -3.013 0.535 0.785; C -3.903 1.355 -0.149; C -3.369 0.848 2.238; N -1.616 0.853 0.541; H -2.992 -1.193 -0.517; H -4.277 -1.221 0.694; H -2.613 -1.554 1.184; H -3.657 1.139 -1.190; H -3.751 2.424 0.020; H -4.960 1.135 0.015; H -2.740 0.268 2.915; H -3.207 1.908 2.451; H -4.416 0.618 2.449; H -1.458 1.843 0.716"}}, {"species": "NHtBu", "name": "tert-butylaminyl radical", "formula": "C4H10N", "smiles": "CC(C)(C)[NH]", "spin": "doublet", "⟨S²⟩_in_ωB97M-V": 0.754}], "run_times": ["search over shapes, conformers and spins, with the learned potential OrbMol-v2, 3 runs (15 to 61 atoms): 44 to 1,810 s each on 4 vCPUs (AMD EPYC).", "PBE0-D3(BJ) relaxations and vibrations, in the DFT code (61 atoms): 957 s on 32 vCPUs (AMD EPYC).", "single points in four functionals, with PBE0's charges and bond orders, in the DFT code (61 atoms): 559 s on 32 vCPUs (AMD EPYC).", "PBE0-D3(BJ) relaxations and vibrations, in the DFT code (46 atoms): 2,059 s on 16 vCPUs (Intel Xeon).", "single points in four functionals, with PBE0's charges and bond orders, in the DFT code (46 atoms): 885 s on 16 vCPUs (AMD EPYC).", "PBE0-D3(BJ) relaxations and vibrations, in the DFT code (15 atoms): 48 s on 4 vCPUs (AMD EPYC).", "single points in four functionals, with PBE0's charges and bond orders, in the DFT code (15 atoms): 65 s on 4 vCPUs (AMD EPYC).", "PBE0-D3(BJ) single points of the two unrelaxed fragments, in the DFT code (46 atoms): 44 s on 16 vCPUs (AMD EPYC)."]}